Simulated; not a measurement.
{"formula": "Pr5Sn3", "space_group": "I4/mcm", "property": "electric field gradients and quadrupole couplings", "method": {"name": "r²SCAN", "program": "our DFT code", "known_error": "In our tests on 74 crystals, none a known magnet or with a U, 83 quadrupole couplings lay typically 10% from the measured ones, but small ones can be far off, and in four salts with nearly degenerate d orbitals Fe's Mössbauer splittings were mostly 1.6 to 3 times too large."}, "notes": ["The gradients are for atoms at rest. Vzz is the tensor's principal value of largest size. A site's number counts its element's sites in the structure's order.", "Spin–orbit coupling is left out, which can move the gradients at and beside Sn. In our tests it moved some heavy elements' by next to nothing, and Bi's in Bi₂Se₃ by over half.", "The gradients are those of the magnetic state, whose order, uneven filling of the orbitals or slight distortion can give a site a gradient or an asymmetry that the structure's symmetry forbids. Where it makes a site's atoms differ, the largest is given.", "In our tests on five metals of lanthanides with 4f in the core, each relaxed in both codes, our DFT code's and VASP's gradients at atoms other than the lanthanide and Pt differed by up to a quarter, and small ones and their asymmetries by more.", "The remaining notes are on the crystal's structure and ground state.", "Pr is calculated as trivalent, with its 4f electrons held in the core, so their moment and levels are left out. Its PAW file is pslibrary's, regenerated with an added f projector that was set by agreement with VASP.", "The ground state's values with spin–orbit coupling are our DFT code's without it, plus the changes that VASP finds in r²SCAN, since our DFT code can't add it with our PAW files that hold 4f electrons in the core.", "r²SCAN can give a metal moments that are too large, or that the real one lacks, and can choose the wrong order."], "values": {"sites": {"Pr1": {"Vzz_1e21_V_per_m2": null}, "Pr2": {"Vzz_1e21_V_per_m2": null}, "Sn1": {"Vzz_1e21_V_per_m2": 20.8, "asymmetry": 0.0, "Vzz_axis": "along c (towards a neighbouring Sn)"}, "Sn2": {"Vzz_1e21_V_per_m2": -9.0, "asymmetry": 0.79, "Vzz_axis": "at right angles to c"}}}, "structure": {"cell": {"a": 12.631, "c": 6.399}, "sites": [["Pr", "4b", 0, 0.5, 0.25], ["Pr", "16k", 0.0826, 0.2154, 0], ["Sn", "4a", 0, 0, 0.25], ["Sn", "8h", 0.1602, 0.6602, 0]], "relaxed_in": "r²SCAN", "starting_structure": "a calculated one from the Materials Project"}, "ground_state": {"method": "r²SCAN", "program": "our DFT code", "energy_above_hull_meV_per_atom": 0, "magnetic_order_without_4f_moments": "ferromagnetic"}, "notes_on_the_results": {"notes": ["In 10²¹ V/m², Vzz comes out as +19.6 (asymmetry 0.00) at Pr1 and −4.91 (asymmetry 0.60) at Pr2. That isn't given as a value, since the 4f electrons are frozen as a round shell, which leaves out their own gradient.", "By Löwdin's projections, Sn1's p orbital along the axis of Vzz holds 0.82 electrons, and the two across it 1.11 each on average; Sn2's p orbital along the axis of Vzz holds 1.09 electrons, and the two across it 1.07 each on average. These counts move charge from anions to cations, so they compare only between sites with like neighbours, and to about 0.03 electron. In our tests such counts followed large changes of a gradient, but not always those of about 10%."]}, "run_times": {"this_property": ["Our DFT code, r²SCAN single point with electric field gradients, 2 runs (16 atoms, spin-polarised): 53 s (180 k-points) and 97 s (360 k-points) on 16 vCPUs (AMD EPYC).", "Our DFT code, r²SCAN single point (16 atoms, 180 k-points, spin-polarised): 69 s on 16 vCPUs (AMD EPYC).", "Together these used 58 vCPU-minutes."]}}